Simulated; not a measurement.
{"fragment": "CuI", "formula": "CuI", "covered_by": "CH3*, 10 in the cell, or 6.8 a nm²", "face": "θ-CuAl₂(001)", "about": "Part of a network of reactions for the thermal atomic layer deposition of CuAl2 on itself. The slab was cut from the crystal at rev-vdW-DF2's lattice (a = 6.044, c = 4.870 Å), and is 7.1 Å thick, with its lowest 55% of atoms held and Al outermost. In rev-vdW-DF2 it had the lowest surface energy of 29 endings of 9 low-index faces that aren't polar, each in its smallest cell, at chemical potentials midway between those of the film's equilibria with its two neighbouring solids. In rev-vdW-DF2's tests of this slab with Cl, CO and an adatom, a finer k-mesh than the energies' moved an energy of adsorption by up to 0.07 eV (5.8%), a wider cell (where the site was the same) by 0.02 eV (1.8%), and more held layers by 0.10 eV (8.0%), where the percentages are of those energies' mean size. The film is taken to be this form of the crystal, though it may grow in another, or be amorphous.", "method": "Plane-wave PAW DFT in our DFT code. rev-vdW-DF2 made the structures and vibrations, from starts that learned potentials proposed, and r²SCAN+rVV10, optB88-vdW and RPBE are single points on those structures. optB88-vdW is close kin to rev-vdW-DF2, so their agreement shows little. RPBE has no dispersion, so it binds large fragments too weakly, to the slab and to each other. A star marks what is adsorbed. Energies are electronic, with no zero-point energy unless they say so. PET-MAD ran with D3 dispersion. The slab is Al64Cu24, with its lowest 48 atoms held, in a cell of 1.46 nm² by 25 Å, with a dipole correction. Its k-mesh is 3×3 for structures and 3×3 for energies, which are extrapolated from a Gaussian smearing of 0.2 eV. Each energy had a search for lower electronic states. rev-vdW-DF2's also tested for a magnet, and the other methods have spin only where it found one. In a bond or a structure the slab's atoms are marked (s) and the layer's (l), and z is from the slab's highest atom under the layer alone. Atoms count as bonded within 1.22 times the sum of their covalent radii plus 0.1 Å, and hollows of different stacking aren't told apart. Wavenumbers are with the slab held still, so by the reduced mass the stretch of a bond to one of its atoms is too low, by up to about half where that atom is much the lighter. The layer is held still too, so the stretch of a heavy atom's bond to one of its light atoms can be several times too low. The layer's copies are spectators, and whatever the equation names is added to them. Every structure has that same count, which stay whole on the slab but are arranged anew, and its energy is taken against the layer alone, as its own search arranged it, which needn't be the lowest way. What is added can squeeze the spectators into the rest of a small cell, which can cost more than on a wide face at this coverage. Only a metal atom that is added, bare or in a complex, may bond to spectators, and not if one of its ligands is their like. Any other bond to one counts as another species, and so as another step. Whether such a layer would form, or last at a process's temperature, isn't tested here.", "the_layer_alone_in_rev-vdW-DF2": {"copies_by_their_bonds": {"C to 1 Al": 10}, "it_rebuilds_the_face": "It moves atoms of the slab by up to about 0.9 Å."}, "known_errors": ["Against 9 binding energies of H, O and small molecules on Ru, Rh and Ir, derived from measurements, the mean absolute error was 0.33 eV (29% of the mean size) in rev-vdW-DF2, 0.49 (43%) in r²SCAN+rVV10, 0.33 (29%) in optB88-vdW and 0.29 (25%) in RPBE. In rev-vdW-DF2, all of them were too strong. RPBE's error is mostly that of NH₃ and two alkanes, which it binds too weakly or not at all. In rev-vdW-DF2, 7 differences between them of over 0.2 eV (0.61 on average) were 25% off, and 100% had the right sign. So rev-vdW-DF2 missed our pass mark (0.2 eV and 25%, with differences under 50% off and 85% right in sign). Trends between faces are barely tested. No measured case had a halogen, a precursor or a large ligand, or was on Mo or a compound.", "In all 26 whole reactions that were checked against tabulated enthalpies (of metal halides, carbonyls and RuO₄), all four methods put the way from the gaseous precursor to the film too far uphill, by a mean 1.6 to 1.9 eV a molecule (47% to 57% of the mean size). Their spread doesn't show this error, and how it's shared among the steps is unknown.", "That check is of clean faces. Among spectators only two values were checked, water's binding among O on Ru and CO's barrier to burning among O on Rh (with 0.44 of a layer, against the measured 0.5), and the mean absolute error was 0.18 eV (20% of the mean size) in rev-vdW-DF2, 0.33 (37%) in r²SCAN+rVV10, 0.18 (21%) in optB88-vdW and 0.27 (30%) in RPBE. These are too few for a pass.", "A lower arrangement may exist. A fragment that is no step's reactant has seldom had such a start.", "Of 161 random states and tops on covered faces, a search twice as long from another seed found one lower by over 0.1 eV for 29 (18%), by 1.12 eV at most, and only a higher one for 25. It found one for 1 of the 2 that had none.", "In 14 random cases with no spin in the narrower cells, VASP's r²SCAN+rVV10 gave the saddles' heights over their two ends within 0.008 eV of this program's on average (1.0% of their mean size), and 0.04 eV at worst."], "search": "The learned potential PET-MAD relaxed 112 starts, and then 64 changes to the lowest. The starts brought the free molecule down onto the layer or into a hole in it, or took its poses from the clean face, so a lower form may lie behind a barrier. Some were set aside, as one of the slab's atoms left its site (3 starts); it broke up (2 starts). Another learned potential relaxed the lowest again. DFT relaxed 4 of the proposed structures.", "reaction": "CuI(g) → CuI*", "its_energy_eV": {"covered": {"rev-vdW-DF2": -2.86, "r²SCAN+rVV10": -3.19, "optB88-vdW": -2.86, "RPBE": -1.82, "range": "1.37 eV, 51% of their mean size (0.33 eV without RPBE)", "signs": "agree"}, "clean": {"rev-vdW-DF2": -3.19, "r²SCAN+rVV10": -3.51, "optB88-vdW": -3.18, "RPBE": -2.55}}, "rise_from_the_clean_face_eV": {"rev-vdW-DF2": 0.33, "r²SCAN+rVV10": 0.32, "optB88-vdW": 0.32, "RPBE": 0.74, "range": "0.42 eV, 98% of their mean size (0.01 eV without RPBE)", "signs": "agree"}, "entrance": "PET-MAD pressed the molecule through the layer onto the slab and lifted it off in several ways, and DFT relaxed only the highest point of the lowest one or two, with the height of its centre held and springs that keep its bonds from stretching far, which can raise it. A point whose layer then moved by over 0.8 Å is passed over, so the easiest way in may be lower. It lay 3.0 Å from the slab, and at -0.79 eV against the free molecule in rev-vdW-DF2. So no clear barrier over the gas was seen, but the potential may hide one further in. In rev-vdW-DF2 it takes 0.8 eV/Å to hold it there, so it's on a steep slope, and the top lies elsewhere. The layer moved by up to 0.3 Å in that relaxation, so a point further in may lie higher.", "in_rev-vdW-DF2": {"bonded": "Cu to 4 Al and 1 Cu", "bonded_on_the_clean_face": "Cu to 4 Al and 1 Cu; I to 1 Al", "bonds_to_the_slab_Å": {"Cu1–Cu(s)": [2.35], "Cu1–Al(s)": [2.58, 2.58, 2.62, 2.62]}, "own_bonds_Å": {"Cu1–I2": 2.42}, "bader_charge_e": -0.82, "bader_charges_e": {"Cu1": -0.46, "I2": -0.36}, "work_function_eV": {"the_layer_alone": 4.59, "with_it": 5.0}, "wavenumbers_cm-1": "20 30 88 93 101 273", "to_the_nearest_spectators_Å": ["I2–H(l) 3.27", "I2–H(l) 3.27", "I2–H(l) 3.46"], "structure_Å": "Cu1 0.00 0.00 0.70; I2 0.00 0.00 3.12; Cu(s) 0.00 0.00 -1.65; Al(s) 0.77 2.17 -0.57; Al(s) 2.06 -0.86 -0.60; Al(s) -2.06 0.86 -0.60; Al(s) -0.77 -2.17 -0.57; H(l) 3.09 0.67 2.28; H(l) -3.09 -0.67 2.28; H(l) 1.55 -2.97 2.23"}, "notes_on_the_results": {"doubts": ["CuI*, with the layer, moves an atom of the slab by about 0.83 Å, so it doesn't simply lie on the face as that was cut."]}, "run_times": ["a search for a fragment's layers with the learned potential PET-MAD (168 atoms): 4,429 s on 16 vCPUs (AMD EPYC).", "anneals by molecular dynamics, and relaxations with a learned potential, and not DFT (128 atoms): 102 s on one shared H100.", "relaxations with a learned potential, and not DFT, 2 runs (128 to 130 atoms): 1 to 2 s each on one shared H100.", "rev-vdW-DF2 relaxation of a slab in our DFT code, 5 runs (128 atoms): 74 to 317 s each on 16 vCPUs (AMD EPYC, Intel Xeon).", "rev-vdW-DF2 single point on a slab in our DFT code, with a search for lower electronic states, 7 runs (128 to 130 atoms): 61 to 301 s each on 16 vCPUs (AMD EPYC, Intel Xeon).", "a search for a fragment's poses with the learned potential PET-MAD (90 atoms): 258 s on 16 vCPUs (AMD EPYC).", "a search for a fragment's poses among spectators with the learned potential PET-MAD (130 atoms): 1,423 s on 16 vCPUs (Intel Xeon).", "rev-vdW-DF2 relaxation of a slab in our DFT code, 4 runs (130 atoms): 127 to 338 s each on 32 vCPUs (AMD EPYC, Intel Xeon).", "r²SCAN+rVV10 single point on a slab in our DFT code, with a search for lower electronic states, 4 runs (128 to 130 atoms): 153 to 405 s each on 16 vCPUs (AMD EPYC, Intel Xeon).", "optB88-vdW single point on a slab in our DFT code, with a search for lower electronic states, 4 runs (128 to 130 atoms): 42 to 151 s each on 16 vCPUs (AMD EPYC, Intel Xeon).", "RPBE single point on a slab in our DFT code, with a search for lower electronic states, 4 runs (128 to 130 atoms): 46 to 183 s each on 16 vCPUs (AMD EPYC, Intel Xeon).", "rev-vdW-DF2 force constants of an adsorbate by finite differences in our DFT code (130 atoms): 272 s on 16 vCPUs (AMD EPYC).", "rev-vdW-DF2 relaxation with a molecule's height held in our DFT code, with the learned potential PET-MAD choosing the steps, 2 runs (130 atoms): 126 to 286 s each on 32 vCPUs (AMD EPYC)."]}